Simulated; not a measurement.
{"formula": "La2SeF4", "space_group": "R-3m", "property": "infrared spectrum", "method": {"name": "r²SCAN, from the harmonic vibrations at Γ and the Born charges", "program": "dft", "known_error": "In our tests of r²SCAN on 200 measured infrared and Raman lines of 41 crystals, half of the frequencies were within 1.6% and nine in ten within 7%, soft ones worst, but no intensity was compared with a measurement."}, "notes": ["By symmetry, the optical modes are 3A1g + 3Eg, seen in Raman spectra alone; and 3A2u + 3Eu, seen in infrared spectra alone.", "Only a few kinds of bond are examined in naming a mode's motion, so it may also stretch others.", "The lines are at their harmonic, transverse frequencies. Stability away from Γ wasn't calculated. Intensities are areas, averaged over directions and for a mole of the formula as it's written. A relative one has the largest as 100, and is null where symmetry forbids the line. Brackets give the direction of the field that is absorbed. Only the main shares of the kinetic energy are given.", "The remaining notes are on the crystal's structure and ground state.", "The gap of a halide in r²SCAN is typically 25 to 35% too narrow, by our tests."], "values": {"infrared_active_lines": 6, "strongest_line_cm-1": 177, "its_intensity_km_per_mol": 1084, "total_intensity_km_per_mol": 2674, "highest_polar_longitudinal_frequency_cm-1": 426, "lines": [{"frequency_cm-1": 77, "symmetry": "Eg", "relative_intensity": null, "raman_active": true, "kinetic_energy": "La 93%"}, {"frequency_cm-1": 109, "symmetry": "Eu (⊥ c)", "relative_intensity": 16, "raman_active": false, "kinetic_energy": "Se 81%"}, {"frequency_cm-1": 136, "symmetry": "A2u (∥ c)", "relative_intensity": 40, "raman_active": false, "kinetic_energy": "Se 38%, La 32%, F 29%"}, {"frequency_cm-1": 147, "symmetry": "A1g", "relative_intensity": null, "raman_active": true, "kinetic_energy": "La 58%, F 42%"}, {"frequency_cm-1": 177, "symmetry": "Eu (⊥ c)", "relative_intensity": 100, "raman_active": false, "kinetic_energy": "F 81%, La 19%", "motion": "stretches La–F"}, {"frequency_cm-1": 188, "symmetry": "A2u (∥ c)", "relative_intensity": 0, "raman_active": false, "kinetic_energy": "F 65%, Se 35%"}, {"frequency_cm-1": 240, "symmetry": "Eg", "relative_intensity": null, "raman_active": true, "kinetic_energy": "F 95%", "motion": "stretches La–F"}, {"frequency_cm-1": 243, "symmetry": "A1g", "relative_intensity": null, "raman_active": true, "kinetic_energy": "F 58%, La 42%"}, {"frequency_cm-1": 302, "symmetry": "A1g", "relative_intensity": null, "raman_active": true, "kinetic_energy": "F 100%", "motion": "stretches La–F"}, {"frequency_cm-1": 314, "symmetry": "A2u (∥ c)", "relative_intensity": 49, "raman_active": false, "kinetic_energy": "F 89%", "motion": "stretches La–F"}, {"frequency_cm-1": 349, "symmetry": "Eu (⊥ c)", "relative_intensity": 41, "raman_active": false, "kinetic_energy": "F 97%", "motion": "stretches La–F"}, {"frequency_cm-1": 356, "symmetry": "Eg", "relative_intensity": null, "raman_active": true, "kinetic_energy": "F 98%", "motion": "stretches La–F"}]}, "structure": {"cell": {"a": 4.186, "c": 23.311}, "sites": [["La", "6c", 0, 0, 0.2429], ["Se", "3a", 0, 0, 0], ["F", "6c", 0, 0, 0.1389], ["F", "6c", 0, 0, 0.4317]], "relaxed_in": "r²SCAN", "starting_structure": "a calculated one, made by putting other elements into a structure from the Materials Project or the Crystallography Open Database and relaxing it with the learned potential PET-OMat"}, "ground_state": {"method": "r²SCAN", "program": "dft", "energy_above_hull_meV_per_atom": 0, "magnetic_order": "none"}, "notes_on_the_results": {"notes": ["The Born charges, as means over directions and each element's atoms, are 4.25 for La, −2.14 for Se and −1.59 for F. A line's dipole needn't follow from the mean Born charges, since their principal values run from −2.40 to −0.90 for F."]}, "run_times": {"this_property": ["r²SCAN DFPT Γ-point phonons, permittivity and Born charges with their ground state (7 atoms, 100 k-points, further k-points of its own for the field's response): 15 s on 16 vCPUs (AMD EPYC)."]}}